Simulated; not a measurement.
{"formula": "Sn3Se", "space_group": "Pmm2", "property": "optical response and colour of a metal", "method": {"name": "r²SCAN+rVV10", "program": "dft", "known_error": "In our tests on 21 metals, its reflectance near 633 nm missed the measured one by 4 percentage points in the median, but by 19 to 28 in copper, TiN and AuAl₂, and in an earlier test by 38 in VN."}, "notes": ["The spectrum is that of independent particles, without local fields or spin–orbit coupling. The free electrons' damping isn't calculated, but taken as 0.1 eV. The transitions between bands are smeared by 0.1 eV, and their lifetimes, which would smooth peaks and dips, are left out.", "A reflectance is a flat surface's at normal incidence, and the colour is that of its mirror reflection in daylight. They and ε are means over polarisations. The film is free-standing and has that mean ε, and the sunlight is AM1.5G. The sphere is far smaller than the wavelength, and a value for a range is a mean over photon energy.", "The lowest plasmon is taken as the first energy at which ε₁ rises through zero with an ε₂ under 2, or under 5 if that zero is sharp. The strongest peak of energy loss can lie far higher. Over 8 eV ε₁ often grazes zero, so the plasmon can be many eV wide, and another zero could have counted. Its energy hasn't been tested against measurement."], "structure": {"cell": {"a": 4.231, "b": 6.03, "c": 4.282}, "sites": [["Sn", "1a", 0, 0, 0], ["Sn", "1b", 0, 0.5, 0.0594], ["Sn", "1c", 0.5, 0, 0.5052], ["Se", "1d", 0.5, 0.5, 0.4963]], "relaxed_in": "r²SCAN+rVV10", "starting_structure": "a calculated one from the Alexandria database"}, "values": {"unscreened_plasma_energy_of_free_electrons_eV": 6.22, "least_unscreened_plasma_energy_over_polarisations_eV": 6.02, "polarisation_of_plasmon_and_onset": "none, as they are those of the mean ε", "lowest_plasmon_eV": 14.86, "interband_onset_eV": null, "reflectance_percent": {"450 nm": 69, "550 nm": 65, "633 nm": 62, "650 nm": 61}, "permittivity_at_633_nm": {"ε1": -3.7, "ε2": 28}, "interband_ε2": {"0.5 eV": 58, "0.75 eV": 39, "1 eV": 26, "1.25 eV": 27, "1.5 eV": 25, "2 eV": 27, "3 eV": 15, "5 eV": 3.9}, "plasmonic_quality_−ε1/ε2_at_633_nm": 0.13, "colour_CIELAB": {"L*": 84, "a*": 1, "b*": -3, "C*": 3}, "sunlight_absorbed_by_an_opaque_piece_percent": 33, "daylight_through_a_10_nm_film_percent": 15, "width_of_hyperbolic_range_eV": 0.0, "absorption_of_a_small_sphere_in_water_um2_per_um3": {"400 to 700 nm": 11, "700 to 1350 nm": 4.9}, "mean_interband_ε2_from_800_to_2500_nm": 34}, "ground_state": {"method": "r²SCAN+rVV10", "program": "dft", "energy_above_hull_meV_per_atom": 75, "magnetic_order": "none"}, "notes_on_the_results": {"notes": ["The free electrons' plasma energy is 6.22 eV (6.1 along a, 6.5 along b and 6.0 along c). With the transitions between bands, the lowest plasmon lies at 14.86 eV, where the mean ε₁ rises through zero and ε₂, with the free electrons' part, is 0.30.", "Up to 8 eV, the mean ε₂ of the transitions between bands has local peaks of 60 at 0.6 eV and 5.5 at 6.1 eV. It is already over 1 at 0.3 eV, the lowest energy that is looked at, so no onset is given. A clear window, in which it stays under 1 just above the plasmon, is looked for only where the plasmon lies under 5 eV.", "At 633 nm, by axis, ε is −8.9 + 29i along a, 5.3 + 27i along b and −7.4 + 27i along c. Depending on the polarisation, it reflects 65% along a, 56% along b and 64% along c, a contrast of 10 points by the unrounded values.", "The absorption of a small sphere of it in water has no strong, clear peak between 0.5 and 5 eV, but rises to 136 μm² per μm³ by 5 eV. The sphere's plasmon needs ε₁ near −3.5 and a small ε₂.", "From 1.65 eV to 2.14 eV, ε₁ is negative for one polarisation and positive for another. But to count as hyperbolic it has to be larger in size than ε₂ in both, and no such range is 0.05 eV wide. Within that stretch it comes nearest at 1.88 eV, where ε is −8.9 + 30i along a, 5.5 + 24i along b and −8.4 + 29i along c."]}, "run_times": {"this_property": ["r²SCAN+rVV10 single point with independent-particle optics (4 atoms, 490 k-points, 31 empty bands): 36 min on 4 vCPUs (Intel Xeon)."]}}